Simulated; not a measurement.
{"formula": "KHgSbS3", "space_group": "C2/c", "property": "orbital make-up of the electronic states", "method": {"name": "r²SCAN+rVV10, with Löwdin's projections of the states", "program": "our DFT code", "known_error": "In our tests on 61 crystals, our DFT code and VASP agreed within 0.05 eV on a centre and 1 point on a share nine times in ten, but another choice of orbitals often changes a share by 10 to 60% of itself, and typically moves a centre by 0.1 eV, or by 0.3 for an early metal's d and 0.7 for a metal's p."}, "notes": ["Our DFT code projects the states on free atoms' orbitals, made orthogonal by Löwdin's method, and our own script averages over energy, so counts and shares are approximate.", "A shell's centre is the mean energy of the middle 80% of its filled states, over all its element's atoms, and its marks are the means around their 10% and 90% points. Its count includes its share of the bonds, so a formally empty shell has one too.", "Energies are from the valence-band top, and states are counted down to −17 eV. A shell may have gaps between its marks, so its centre is a mean and needn't be a level. Weight in a distant band can pull a mark far out, and the centre too.", "The shares of the highest filled and the lowest empty state are means over any states that are degenerate with them. Those within 0.3 eV can differ, since a flatter band nearby can outweigh that state.", "These states are calculated without spin–orbit coupling, which would split Hg 5d and Sb 5p.", "The remaining notes are on the crystal's structure and ground state.", "The gap in r²SCAN+rVV10 is typically 20 to 30% too narrow, by our tests."], "caution": "Some of these results are doubtful; see the notes after them.", "structure": {"cell": {"a": 9.018, "b": 8.582, "c": 16.936, "beta": 104.74}, "sites": [["K", "8f", 0.1791, 0.0677, 0.0798], ["Hg", "4e", 0, 0.3021, 0.25], ["Hg", "4e", 0, 0.8196, 0.25], ["Sb", "8f", 0.1696, 0.4175, 0.5942], ["S", "8f", 0.0287, 0.2255, 0.8972], ["S", "8f", 0.1092, 0.256, 0.3971], ["S", "8f", 0.2359, 0.4976, 0.7339]], "relaxed_in": "r²SCAN+rVV10", "starting_structure": "a measured one from the Crystallography Open Database"}, "values": {"filled_shells": {"K 3p": {"electrons_per_atom": 6.0, "centre_eV": -13.06, "lower_mark_eV": -13.3, "upper_mark_eV": -12.6}, "Hg 5d": {"electrons_per_atom": 9.9, "centre_eV": -6.17, "lower_mark_eV": -6.6, "upper_mark_eV": -5.0}, "Sb 5s": {"electrons_per_atom": 1.7, "centre_eV": -8.42, "lower_mark_eV": -13.6, "upper_mark_eV": -1.7}, "Sb 5p": {"electrons_per_atom": 2.6, "centre_eV": null, "lower_mark_eV": null, "upper_mark_eV": -1.1}, "S 3p": {"electrons_per_atom": 4.9, "centre_eV": -2.12, "lower_mark_eV": -5.4, "upper_mark_eV": -0.5}}, "shares_within_0.3_eV_of_the_valence_band_top_percent": {"S 3p": 82, "Hg 5d": 6, "Sb 5p": 5, "Sb 5s": 3, "the rest": 4}, "shares_within_0.3_eV_of_the_conduction_band_bottom_percent": {"S 3p": 33, "Sb 5p": 14, "Sb 5s": 2, "Hg 5d": 1, "the rest": 50}, "shares_of_the_highest_filled_state_percent": {"S 3p": 85, "Hg 5d": 9, "Sb 5p": 1, "Sb 5s": 1, "the rest": 4}, "shares_of_the_lowest_empty_state_percent": {"S 3p": 36, "Sb 5p": 10, "Sb 5s": 2, "Hg 5d": 2, "the rest": 50}}, "ground_state": {"method": "r²SCAN+rVV10", "program": "our DFT code", "energy_above_hull_meV_per_atom": 1, "magnetic_order": "none"}, "notes_on_the_results": {"notes": ["Part of Sb 5p lies far down, among the s bands, which pull its lower mark down to −11.9 eV, and can pull its centre too, which comes out at −3.95 eV, so neither is given as a value.", "The highest energy at which K 3p holds most of the states is −12.81 eV, and the next band begins 0.30 eV above that.", "The rest of the states lies in shells that aren't named, such as most elements' outer s, or in no orbital, as between the atoms. At the conduction-band bottom it is so large that the named shells are a poor description. Most metals' empty p shells aren't projected on, so their neighbours' counts and shares take in part of that weight."]}, "run_times": {"this_property": ["Our DFT code, r²SCAN+rVV10 single point with density of states (24 atoms, 4×4×4 k-mesh, 9×9×9 k-mesh for the density of states): 2.1 min on 16 vCPUs (AMD EPYC)."]}}